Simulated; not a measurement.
{"formula": "BaSrHfS4", "space_group": "I4mm", "property": "refractive index and optical absorption", "method": {"name": "r²SCAN+rVV10 by independent particles, moved to HSE06's gap, without excitons, local fields, phonons or spin–orbit coupling", "program": "dft", "known_error": "In our tests on 54 crystals with direct gaps over 1.2 eV, it missed the refractive index measured below the gap by 3% on average, while Abbe numbers were about a quarter too high, and absorption near the edge was often only half the measured."}, "notes": ["The onsets share the error of HSE06's gap. In our tests on 150 semiconductors to which it gave 1 to 4 eV, HSE06 missed the measured gap by 0.3 eV on average, and was up to about 1 eV too narrow in ionic ones."], "caution": "Some of these results are doubtful; see the notes after them.", "structure": {"cell": {"a": 4.899, "c": 15.404}, "sites": [["Ba", "2a", 0, 0, 0], ["Sr", "2a", 0, 0, 0.2834], ["Hf", "2a", 0, 0, 0.6419], ["S", "2a", 0, 0, 0.475], ["S", "2a", 0, 0, 0.806], ["S", "4b", 0, 0.5, 0.1449]], "relaxed_in": "r²SCAN+rVV10", "starting_structure": "a calculated one from the Alexandria database"}, "values": {"refractive_index_at_long_wavelengths": 2.48, "electronic_permittivity": 6.14, "refractive_index_at_589_nm": 2.7, "refractive_index_at_589_nm_by_polarisation": {"across c": 2.71, "along c": 2.67}, "birefringence_at_long_wavelengths": 0.031, "birefringence_at_589_nm": 0.041, "abbe_number": null, "onset_of_direct_absorption_at_1_per_μm_eV": 1.94, "onset_above_band_gap_eV": 0.44, "onset_of_direct_absorption_at_10_per_μm_eV": 2.92, "direct_absorption_at_589_nm_per_μm": 1.5, "efficiency_of_an_ideal_solar_cell_0.5_μm_thick_by_direct_absorption_percent": 15.5}, "ground_state": {"method": "r²SCAN+rVV10", "program": "dft", "energy_above_hull_meV_per_atom": 72, "magnetic_order": "none"}, "notes_on_the_results": {"notes": ["Every transition is moved up by 0.50 eV, which makes the least direct gap 1.74 eV, as in HSE06. The band gap in HSE06 is 1.50 eV, and without phonons nothing is absorbed between the two.", "The transition across r²SCAN+rVV10's least direct gap, at Γ, is weak: its Kane energy 2|p|²/m is 0.24 eV, as a mean over polarisations (0.37 across c and 0.00 along c). That is summed over the 3 transitions within about 0.03 eV of the lowest. The first transition at that point whose mean Kane energy is 1 eV or more lies 0.84 eV higher.", "Some polarisation reaches 1 per μm at 1.91 eV, and at 2.82 eV all of them do, a spread of 0.91 eV. By axis, it is first reached at 1.91 eV across c and 2.82 eV along c. In between, the strongest absorption falls back to 1.2 per μm, at 2.52 eV.", "Up to 9 eV, the mean ε₂, smoothed by 0.1 eV, has peaks of 0.36 at 2.1 eV, 9.5 at 3.9 eV, 5.6 at 5.6 eV and 6.8 at 7.8 eV.", "Light of 589 nm lies above the direct gap, so the index there is the real part of a complex one, which we haven't tested and which can change fast with the wavelength. The mean index rises by 0.2344 from 656 to 486 nm, for an Abbe number of 7.2, which doesn't count, since the crystal absorbs at or near those wavelengths.", "Sunlight (AM1.5G) offers 29.0 mA/cm² above the band gap of 1.50 eV, of which a film 500 nm thick on a mirror, with no reflection at its front, absorbs 14.3 by direct transitions. With only the radiative loss of a perfect absorber with that gap, a film's efficiency would be 15.5%.", "Spin–orbit coupling, which is left out, narrows the least direct gap by 0.06 eV, and may move the onsets by as much.", "The remaining notes are on the crystal's structure and ground state.", "At its size, the gap in r²SCAN+rVV10 is typically 20 to 40% too narrow, by our tests, and can be under half the real one."]}, "run_times": {"this_property": ["HSE06 single point with band energies (7 atoms, 147 k-points, bands at 6 k-points): 20 s on 16 vCPUs (AMD EPYC).", "r²SCAN+rVV10 single point with independent-particle optics (7 atoms, 100 k-points, 50-point k-mesh for the optics, 84 bands, k·p interpolation between the k-points): 38 s on 4 vCPUs (AMD EPYC).", "r²SCAN+rVV10 single point with independent-particle optics (7 atoms, 100 k-points, 1 k-point for the optics, 27 empty bands): 19 s on 4 vCPUs (AMD EPYC).", "Together these used 9.1 vCPU-minutes."]}}